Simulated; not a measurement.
{"formula": "K2UTaO6", "space_group": "Fm-3m", "property": "orbital make-up of the electronic states", "method": {"name": "r²SCAN+U (U = 1 eV on uranium), with Löwdin's projections of the states", "program": "dft", "known_error": "We haven't tested it with a U on an f shell, and without a U another choice of orbitals often changes a share by 10 to 60% of itself, and typically moves a centre by 0.1 eV, or by 0.3 for an early metal's d and 0.7 for a metal's p."}, "notes": ["The DFT code projects the states on free atoms' orbitals, made orthogonal by Löwdin's method, and our own script averages over energy, so counts and shares are approximate.", "A shell's centre is the mean energy of the middle 80% of its filled states, over all its element's atoms, and its marks are the means around their 10% and 90% points. Its count includes its share of the bonds, so a formally empty shell has one too.", "What a shell has below the lowest energy that is counted, as in the 2s bands of N, O and F, is left out, so its count can be short.", "Energies are from the valence-band top, and states are counted down to −12 eV, or −17 for K 3p. A shell may have gaps between its marks, so its centre is a mean and needn't be a level. Weight in a distant band can pull a mark far out, and the centre too.", "The U lowers the filled states of the shell that it acts on and raises the empty ones, so these figures depend on its size.", "In reality the 5f states of U are much changed by spin–orbit coupling and by correlation, which are left out, so their figures are only a rough guide.", "The shares of the highest filled and the lowest empty state are means over any states that are degenerate with them. Those within 0.3 eV can differ, since a flatter band nearby can outweigh that state.", "The rest of the states lies in shells that aren't named, such as most elements' outer s, or in no orbital, as between the atoms. Most metals' empty p shells aren't projected on, so their neighbours' counts and shares take in part of that weight.", "The d shell of U is wide enough to take in part of the neighbours' states, so its weight in the filled states can be too high.", "These states are calculated without spin–orbit coupling, which would split Ta 5d.", "The remaining notes are on the crystal's structure and ground state.", "The ground state's moments on uranium are the spins alone, without the orbital moments that spin–orbit coupling brings. The real moments on uranium, and their order, may be quite different, or they may vanish.", "In our tests on UO₂, CeO₂ and CeF₃, the gap in r²SCAN+U was about 1 to 3 eV too narrow (against the measured gaps in Chen and Kaltsoyannis, J. Phys. Chem. C 126, 11426, 2022; Lukens et al., Chemical Science, 2023; and Itoh et al., Journal of Luminescence, 2009).", "With spin–orbit coupling a gap in r²SCAN+U is usually too narrow, so it needn't be nearer the real one than the gap without.", "r²SCAN+U can choose the wrong magnetic order, or give one to a crystal that really has none."], "caution": "The crystal's structure or ground state is in some doubt; see the notes after the results.", "values": {"filled_shells": {"K 3p": {"electrons_per_atom": 6.0, "centre_eV": -12.32, "lower_mark_eV": -12.4, "upper_mark_eV": -12.3}, "U 6d": {"electrons_per_atom": 1.6, "centre_eV": -3.67, "lower_mark_eV": -5.3, "upper_mark_eV": -2.5}, "U 5f": {"electrons_per_atom": 2.5, "centre_eV": -1.51, "lower_mark_eV": -3.7, "upper_mark_eV": 0.0}, "Ta 5d": {"electrons_per_atom": 2.3, "centre_eV": -4.21, "lower_mark_eV": -5.3, "upper_mark_eV": -3.1}, "O 2p": {"electrons_per_atom": 4.8, "centre_eV": -2.78, "lower_mark_eV": -4.7, "upper_mark_eV": -1.3}}, "shares_within_0.3_eV_of_the_valence_band_top_percent": {"U 5f": 100}, "shares_within_0.3_eV_of_the_conduction_band_bottom_percent": {"U 5f": 75, "Ta 5d": 17, "O 2p": 4, "U 6d": 2, "the rest": 2}, "shares_of_the_highest_filled_state_percent": {"U 5f": 100}, "shares_of_the_lowest_empty_state_percent": {"U 5f": 78, "Ta 5d": 18, "O 2p": 2, "the rest": 2}}, "structure": {"cell": {"a": 8.303}, "sites": [["K", "8c", 0.25, 0.25, 0.25], ["U", "4a", 0, 0, 0], ["Ta", "4b", 0.5, 0.5, 0.5], ["O", "24e", 0.2599, 0, 0]], "relaxed_in": "r²SCAN+U (U = 1 eV on uranium)", "starting_structure": "a calculated one from the Alexandria database"}, "ground_state": {"method": "r²SCAN+U", "program": "dft", "energy_above_hull_meV_per_atom": 10, "magnetic_order": "antiferromagnetic"}, "notes_on_the_results": {"notes": ["The highest energy at which K 3p holds most of the states is −12.25 eV, and the next band begins 6.55 eV above that.", "The remaining notes are on the crystal's structure and ground state.", "The electrons with a U may settle in several states, and this is the lowest that a search found in this cell."]}, "run_times": {"this_property": ["r²SCAN+U single point with density of states (20 atoms, 5×5×5 k-mesh, 11×11×11 k-mesh for the density of states, spin-polarised): 69 s on 16 vCPUs (Intel Xeon)."]}}